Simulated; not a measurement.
{"formula": "Rb2CaYbSb2", "space_group": "P-4m2", "property": "effective masses", "method": {"name": "r²SCAN+rVV10 without spin–orbit coupling or phonons, as the bare bands' conductivity masses, averaged over each edge's carriers at 300 K", "program": "The DFT code and BoltzTraP2 26.3.1"}, "notes": ["A carrier's mass is the harmonic mean over directions.", "The distance to the next band is the least at one k-point, among the states within 0.1 eV of the edge.", "Spin–orbit coupling on its heavy atoms can change the masses markedly.", "Values are capped at 50 mₑ. A heavier mass is only rough, and the interpolation's noise can make it far too light.", "Coordinates of k are in the reciprocal axes of the conventional cell.", "The remaining notes are on the crystal's structure and ground state.", "r²SCAN binds trivalent Yb too weakly, by about 0.6 eV for each Yb atom beyond its usual error, and divalent YbCl₂ by 0.4, in our tests against measurement.", "r²SCAN puts ytterbium's filled 4f states too high, so the real gap may be much wider than r²SCAN's.", "With spin–orbit coupling a gap in r²SCAN+rVV10 is usually too narrow, so it needn't be nearer the real one than the gap without."], "caution": "Some of these results are doubtful; see the notes after them.", "values": {"electron_mass_mₑ": 0.68, "electron_masses_by_direction_mₑ": {"in the ab plane": 0.96, "along c": 0.43}, "electron_density_of_states_mass_mₑ": 1.3, "effective_density_of_conduction_states_at_300_K_per_cm3": 3.9e+19, "conduction_bottom_at": "M", "distance_to_the_next_conduction_band_eV": 0.0, "hole_mass_mₑ": "over 50", "hole_masses_by_direction_mₑ": {"in the ab plane": "over 50", "along c": "over 50"}, "hole_density_of_states_mass_mₑ": "over 50", "valence_top_at": "near k = (0.26, 0.26, 0.12)", "distance_to_the_next_valence_band_eV": 0.0}, "structure": {"cell": {"a": 5.315, "c": 8.468}, "sites": [["Rb", "2g", 0, 0.5, 0.3651], ["Ca", "1a", 0, 0, 0], ["Yb", "1b", 0.5, 0.5, 0], ["Sb", "2g", 0, 0.5, 0.803]], "relaxed_in": "r²SCAN+rVV10", "starting_structure": "a calculated one from the Open Quantum Materials Database"}, "ground_state": {"method": "r²SCAN+rVV10", "program": "dft", "energy_above_hull_meV_per_atom": 2, "magnetic_order": "none"}, "notes_on_the_results": {"notes": ["Two bands meet at the conduction bottom, to within 5 meV.", "The valence band comes within 0.02 eV of its top at M too.", "Holes, whose edge lies at a point near k = (0.26, 0.26, 0.12): 210 mₑ in the ab plane and 950 along c, with a harmonic mean of 290. Their band comes within 0.02 eV of that edge at M, where the gap counts as direct. Their density-of-states mass, with all bands and valleys, is 81 mₑ. At the edge's own wavevector, the next band lies 0.02 eV lower. Among the states within 0.1 eV of the edge, that vertical distance falls to zero.", "HSE06 puts the conduction bottom at Γ, so the electrons' masses may differ from these.", "HSE06 puts the valence top near k = (0.25, 0.25, 0.5), so the holes' masses may differ from these.", "The gap of these bands, 0.29 eV, is well under HSE06's, 1.89, so their edges may be other states than the real ones, or have other shapes.", "A check of the slopes at some points suggests that the interpolation makes the holes about 8% too heavy.", "r²SCAN+rVV10 puts ytterbium's filled 4f states too high, so the holes here may be theirs where a real crystal's aren't.", "The remaining notes are on the crystal's structure and ground state.", "Spin–orbit coupling takes the ground state's density of states at the Fermi level from 0.00 to 2.51 per eV per atom."], "on_the_method": {"known_error": "We have no test on bands as narrow as its holes', whose masses depend strongly on the functional, and whose real carriers often hop as small polarons."}}, "run_times": {"this_property": ["r²SCAN+rVV10 single point with band energies, 3 runs (6 atoms, 96 k-points): from 6 s (bands at 1 k-point) to 12 s (bands at 75 k-points) on 4 vCPUs (AMD EPYC), summing to 26 s.", "r²SCAN+rVV10 single point with band energies, 4 runs (6 atoms, 96 k-points): from 10 s (bands at 114 k-points) to 23 s (bands at 320 k-points) on 16 vCPUs (Intel Xeon), summing to 62 s.", "BoltzTraP2, band interpolation and Boltzmann transport (6 atoms, 9 bands, 287 irreducible k-points): 12 s on 4 vCPUs (AMD EPYC).", "Together these used 19 vCPU-minutes."]}}